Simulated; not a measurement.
{"material": "amorphous Sn₄₂Zn₄₀Ga₁₈ oxide", "family": "amorphous oxide semiconductors", "design": {"base": "Sn", "second": "Zn", "second_percent": 40, "third": "Ga", "third_percent": 18, "fourth": null, "fourth_percent": 0}, "nominal_atomic_percent": {"Ga": 7.17, "O": 60.16, "Sn": 16.73, "Zn": 15.94}, "method": "One cell of this glass, which learned potentials quenched from the melt and DFT then relaxed. One cell's values scatter about the glass's. Springs kept the hot anions from pairing. So fast a quench leaves more disorder than a real glass has, and the composition may really crystallise or unmix. VASP then calculated the cells in r²SCAN+rVV10 at one k-point, without spin. A cell counts as relaxed if no force is over 0.15 eV/Å. A learned potential proposes how the ions follow a strain or a field, and directions in which it slides are pinned. That can leave one cell's modulus a fifth too high. The moduli are Voigt's averages, an upper bound. Neighbours are counted within 1.32 times the cation's usual distance to its three nearest anions, and their means are over the cations. The mean bond length averages each kind of bond's median. The formation energy is from the elements' crystals and molecules, whose runs had their own cutoff and k-meshes, with no correction. The electrons' responses are plain r²SCAN's. ε∞ is from our DFT code, by perturbation theory on a 3×3×3 mesh, with the cells as VASP had relaxed them. The ions' part of κ is VASP's, with Born charges from a finite field at one k-point. The spectrum is VASP's, of independent electrons on a 3×3×3 mesh, with the empty bands raised by HSE06's shift. Tauc's line is fitted where α is 30,000 to 200,000 per cm, and no gap is given where it ends well below the cells' lowest transitions. The index is at 633 nm, from our DFT code's ε∞, with that spectrum's dispersion.", "check_against_measurements": {"summary": "Against measurements on dense films and bulk glasses of oxides and oxynitrides, this method's mean error, and its root-mean-square error in a change, were: density 1% low and 5% (45 cases); Young's modulus 18% low and 21% (29 cases); index 1% high and 3% (34 cases); dielectric constant κ 3% low and 37% (76 cases); Tauc gap 13% low and 23% (31 cases, and 1 with no value). Over amorphous materials of all sorts, they were 1% high and 2% for 50 bond lengths, and 1% high and 13% for 53 coordination numbers. No formation energy or thermal conductivity was compared. Those cases had ε∞ from VASP's finite field at one k-point, so the index and κ with our DFT code's ε∞ haven't been compared with measurements.", "properties": {"density": {"bar": "met", "least_change_taken_as_resolved": "12%"}, "Young's modulus": {"bar": "missed, with an error in a change of 21% (23% among films), against a bar of 11% and 64% for predicting no change", "least_change_taken_as_resolved": "26%"}, "refractive index": {"bar": "missed, with an error in a change of 4.1% among films, against a bar of 3.5% and 19% for predicting no change", "least_change_taken_as_resolved": "7%"}, "dielectric constant κ": {"bar": "missed, with an error in a change of 37% (45% among films), against a bar of 15% and 90% for predicting no change", "least_change_taken_as_resolved": "57%"}, "mean bond length": {"bar": "missed, with an error in a change of 2.7% among films, against a bar of 2% and 22% for predicting no change", "least_change_taken_as_resolved": "4%"}, "mean coordination number": {"bar": "missed, with an error in a change of 13% (15% among films), against a bar of 10% and 69% for predicting no change", "least_change_taken_as_resolved": "17%"}}}, "atoms_in_the_cell": {"Ga": 8, "O": 60, "Sn": 16, "Zn": 16}, "density_g_per_cm3": 6.084, "youngs_modulus_gpa": 113.56, "mean_coordination": 5.025, "mean_bond_length_angstrom": 2.009, "formation_energy_ev_per_atom": -1.744, "static_dielectric_constant": 16.237, "refractive_index": 2.099, "bulk_modulus_gpa": 110.433, "shear_modulus_gpa": 42.736, "electronic_dielectric_constant": 4.19, "hse06_gap_between_levels_at_gamma_ev": 2.266, "failures": [], "structure_from_the_learned_potential": {"cubic_cell_side_angstrom": 10.703, "positions_angstrom": {"Ga": [[3.839, 9.722, 10.634], [4.363, 5.794, 6.94], [3.055, 7.931, 2.692], [9.508, 0.808, 10.081], [8.273, 6.302, 3.006], [5.923, 4.501, 2.147], [2.66, 1.32, 6.486], [4.135, 1.643, 2.539]], "O": [[7.41, 7.292, 1.786], [7.809, 4.504, 2.665], [4.503, 0.988, 4.219], [4.588, 0.425, 1.038], [7.276, 10.261, 1.457], [6.013, 2.452, 9.55], [0.058, 10.51, 6.772], [6.992, 3.915, 5.32], [9.506, 4.898, 5.126], [1.966, 10.173, 0.008], [1.43, 8.072, 1.346], [0.349, 8.099, 5.3], [7.45, 1.533, 3.659], [9.044, 1.661, 8.516], [5.491, 9.412, 6.254], [2.883, 10.18, 6.501], [4.245, 10.565, 9.01], [8.227, 9.486, 7.474], [10.677, 4.313, 8.29], [10.15, 6.347, 2.796], [4.34, 8.295, 1.157], [1.57, 1.247, 4.777], [2.202, 1.23, 2.052], [3.232, 3.355, 2.82], [9.713, 9.675, 10.151], [5.68, 5.333, 0.414], [1.541, 2.496, 7.312], [0.175, 6.567, 10.31], [7.811, 6.923, 4.678], [4.003, 4.442, 5.817], [8.26, 7.182, 9.762], [9.958, 2.512, 2.882], [1.163, 4.088, 4.496], [9.083, 10.368, 4.963], [6.034, 6.531, 6.491], [0.922, 4.076, 1.491], [4.309, 2.042, 7.169], [6.933, 1.23, 6.567], [0.235, 1.903, 10.547], [5.632, 8.079, 9.176], [9.586, 2.417, 5.788], [2.864, 2.945, 10.036], [3.062, 8.144, 9.486], [2.904, 5.831, 0.632], [4.26, 5.287, 8.694], [1.187, 5.682, 6.324], [6.896, 0.001, 9.598], [6.796, 9.462, 3.869], [0.542, 8.208, 8.212], [10.366, 10.26, 2.823], [7.844, 4.682, 8.077], [8.349, 1.858, 0.451], [4.467, 8.277, 3.878], [2.16, 9.417, 3.58], [5.59, 2.686, 1.776], [5.172, 5.649, 3.288], [8.814, 4.579, 10.547], [3.509, 7.421, 6.73], [2.144, 6.353, 3.284], [9.208, 6.697, 7.177]], "Sn": [[0.456, 6.191, 4.544], [0.83, 8.553, 10.077], [7.818, 5.532, 6.273], [8.9, 0.688, 6.773], [4.385, 6.665, 10.236], [9.469, 5.75, 8.96], [8.403, 10.568, 3.082], [7.615, 8.929, 9.264], [0.481, 10.136, 4.808], [0.327, 3.775, 6.362], [4.167, 9.024, 7.758], [6.072, 7.926, 5.01], [6.43, 1.228, 0.504], [8.507, 3.163, 4.17], [1.256, 2.623, 3.184], [0.99, 6.077, 1.389]], "Zn": [[7.478, 5.982, 0.33], [7.855, 3.136, 9.219], [1.65, 7.379, 7.021], [6.107, 8.72, 2.061], [9.736, 3.261, 1.005], [4.366, 3.301, 8.861], [3.563, 4.944, 4.017], [2.115, 1.368, 0.076], [9.822, 8.547, 6.922], [1.324, 10.122, 1.924], [1.049, 3.016, 9.153], [3.697, 9.958, 4.707], [5.4, 3.043, 5.922], [6.222, 0.423, 4.971], [5.804, 0.943, 8.153], [2.99, 3.955, 0.952]]}}, "structure_relaxed_by_dft": {"cubic_cell_side_angstrom": 10.68, "positions_angstrom": {"Ga": [[3.844, 9.711, 10.601], [4.323, 5.75, 6.918], [3.018, 7.93, 2.667], [9.502, 0.809, 10.079], [8.275, 6.3, 2.991], [5.916, 4.523, 2.179], [2.644, 1.313, 6.478], [4.139, 1.648, 2.555]], "O": [[7.406, 7.29, 1.769], [7.806, 4.494, 2.651], [4.509, 1.024, 4.259], [4.584, 0.432, 1.047], [7.26, 10.241, 1.439], [6.002, 2.459, 9.542], [0.08, 10.497, 6.753], [6.965, 3.888, 5.291], [9.478, 4.882, 5.111], [1.969, 10.154, 0.0], [1.436, 8.059, 1.344], [0.361, 8.078, 5.285], [7.427, 1.507, 3.649], [9.032, 1.66, 8.508], [5.499, 9.346, 6.21], [2.876, 10.141, 6.488], [4.24, 10.539, 8.971], [8.208, 9.482, 7.474], [10.63, 4.303, 8.273], [10.143, 6.342, 2.787], [4.329, 8.276, 1.135], [1.568, 1.261, 4.771], [2.216, 1.232, 2.058], [3.243, 3.371, 2.829], [9.703, 9.645, 10.147], [5.647, 5.338, 0.447], [1.532, 2.496, 7.312], [0.184, 6.55, 10.286], [7.8, 6.902, 4.667], [3.978, 4.388, 5.794], [8.237, 7.168, 9.744], [9.941, 2.497, 2.88], [1.159, 4.086, 4.491], [9.056, 10.329, 4.96], [5.997, 6.487, 6.458], [0.929, 4.062, 1.497], [4.291, 2.027, 7.168], [6.917, 1.236, 6.555], [0.252, 1.904, 10.539], [5.618, 8.059, 9.152], [9.562, 2.408, 5.778], [2.864, 2.946, 10.019], [3.036, 8.115, 9.437], [2.902, 5.826, 0.65], [4.24, 5.268, 8.684], [1.2, 5.668, 6.326], [6.875, 0.011, 9.591], [6.782, 9.399, 3.839], [0.493, 8.17, 8.189], [10.337, 10.221, 2.815], [7.81, 4.68, 8.062], [8.34, 1.86, 0.473], [4.417, 8.281, 3.851], [2.135, 9.424, 3.571], [5.587, 2.7, 1.794], [5.196, 5.695, 3.345], [8.803, 4.576, 10.519], [3.496, 7.396, 6.691], [2.14, 6.338, 3.286], [9.169, 6.681, 7.142]], "Sn": [[0.459, 6.167, 4.545], [0.846, 8.529, 10.04], [7.784, 5.503, 6.252], [8.886, 0.69, 6.766], [4.368, 6.654, 10.208], [9.45, 5.759, 8.929], [8.377, 10.522, 3.074], [7.607, 8.922, 9.265], [0.488, 10.116, 4.794], [0.322, 3.767, 6.353], [4.174, 8.992, 7.719], [6.015, 7.835, 4.936], [6.422, 1.248, 0.515], [8.482, 3.137, 4.155], [1.262, 2.63, 3.172], [0.988, 6.058, 1.384]], "Zn": [[7.46, 5.951, 0.328], [7.851, 3.134, 9.194], [1.634, 7.405, 6.977], [6.087, 8.71, 2.023], [9.716, 3.264, 1.01], [4.354, 3.285, 8.827], [3.544, 4.965, 4.018], [2.132, 1.368, 0.082], [9.771, 8.524, 6.874], [1.303, 10.116, 1.9], [1.049, 3.036, 9.147], [3.686, 9.955, 4.689], [5.374, 2.966, 5.855], [6.219, 0.347, 4.994], [5.796, 0.95, 8.142], [3.023, 3.951, 0.954]]}}, "run_times": ["r²SCAN response to a field in our DFT code, 4 runs (98 to 103 atoms): 26 to 36 s each on one H100."]}